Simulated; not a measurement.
{"formula": "Fe2InBr8", "space_group": "Cm", "property": "magnetic ground state among collinear orders", "method": {"name": "r²SCAN+U+rVV10 (U = 2.5 eV on Fe)", "program": "dft", "known_error": "On oxides and halides with a U in our tests, it told rightly whether a magnet has a net moment or is an antiferromagnet in 158 of 184, missed measured ordered moments by 0.3 μB on average, and gave an order to 10 of 11 that really have none. Its competing phases and elements may have used any of our builds. Put on one zero, their energies agreed within 0.13 meV per atom in nine of ten, but about one magnetic run in fifty ended in another state."}, "notes": ["The moments are spins alone, and a site's is that within a sphere whose radius is about 0.4 of its atom's shortest bond.", "A label such as Fe1 counts that element's sites, in the structure's order.", "In our tests on five chlorides and bromides, the gap in r²SCAN with a U was up to 1.5 eV too narrow.", "With a U, an order of the d orbitals can distort a crystal far more than it really does."], "caution": "Some of these results are doubtful; see the notes after them.", "structure": {"cell": {"a": 13.669, "b": 7.749, "c": 6.413, "beta": 92.07}, "sites": [["Fe", "2a", 0, 0, 0], ["Fe", "2a", 0.3552, 0, 0.2165], ["In", "2a", 0.1756, 0, 0.6158], ["Br", "2a", 0.0093, 0, 0.3834], ["Br", "2a", 0.3566, 0, 0.8468], ["Br", "2a", 0.5154, 0, 0.3324], ["Br", "2a", 0.8362, 0, 0.8817], ["Br", "4b", 0.1035, 0.2383, 0.8565], ["Br", "4b", 0.2654, 0.2352, 0.3651]], "relaxed_in": "r²SCAN+U+rVV10 (U = 2.5 eV on Fe)", "starting_structure": "a calculated one from the Alexandria database"}, "values": {"magnetic_order": "antiferromagnetic", "kind_of_order_is_decided_in_this_method": true, "net_moment_μB_per_formula_unit": 0.0, "site_moments_μB": {"Fe1": [3.49, -3.49], "Fe2": [3.85, -3.85], "Br2": [0.11, -0.11], "Br4": [0.06, -0.06], "Br3": [0.19, -0.19], "Br5": [0.04, -0.04], "Br6": [0.11, -0.11]}, "list_of_orders": [{"order": "the ground state's order (spins opposed in all of the Fe1–Fe2 pairs at 4.58 Å, none at 4.99 Å and none of the Fe1–Fe1 pairs at 6.42 Å)", "energy_meV_per_magnetic_atom": -6.4}, {"order": "spins opposed in none of the Fe1–Fe2 pairs at 4.58 Å, all at 4.99 Å and all of the Fe1–Fe1 pairs at 6.42 Å", "energy_meV_per_magnetic_atom": -4.0}, {"order": "spins opposed in half of the Fe1–Fe2 pairs at 4.58 Å, none at 4.99 Å and none of the Fe1–Fe1 pairs at 6.42 Å", "energy_meV_per_magnetic_atom": -3.8}, {"order": "parallel spins", "energy_meV_per_magnetic_atom": 0}]}, "ground_state": {"method": "r²SCAN+U+rVV10", "program": "dft", "energy_above_hull_meV_per_atom": 91}, "notes_on_the_results": {"notes": ["By their coarse meshes of k-points, the list's energies can be several meV off.", "The crystal's relaxation began in space group C2/m with 11 atoms in the primitive cell, and didn't keep that symmetry.", "Spins are opposed in all of the Fe1–Fe2 pairs at 4.59 Å and in none at 5.00 Å. The spins form alternating (010) layers, 3.9 Å apart.", "This is the lowest state found from 18 collinear starts. The list's distances and energies, per Fe, are from rougher runs with fewer k-points, on the structure relaxed from parallel spins. With the two compared states relaxed and with the full k-points, this state lies 6.7 meV per Fe below parallel spins. The list leaves out further states, from −1.9 up.", "The electrons with a U may settle in several states, and this is the lowest that a search found in this cell. The orbitals with a U have less symmetry than the starting structure, and the atoms were free to follow. A run that starts from free atoms' orbitals, with high parallel spins, ends instead in another insulating state. That lies 3 meV per atom above the lowest state that a search of the orbitals finds, with both on a starting guess that a learned potential had relaxed and DFT hadn't."]}}